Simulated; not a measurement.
{"title": "Diffusion of Y through hexagonal MoC, by Mo vacancies", "series": ["Guests in hexagonal MoC, on the Mo site", "Y in conducting carbides, on a metal's site"], "method": "Plane-wave PAW DFT in our DFT code, in a neutral periodic cell of the ideal crystal, of fixed size, at 0 K, with no zero-point energy or spin–orbit coupling. The learned potential PET-OMat-S 1.0 proposed starting structures, and gives none of the values. r²SCAN relaxed them with quicker settings: a 2×2×2 k-mesh, a smearing of 0.2 eV, coarser grids, larger cores for a host's late metals, and plane waves that fade out around 390 eV. r²SCAN's energies are single points at those structures, on a 6×6×6 mesh (interpolated from a coarser one) with that cutoff at 450 eV and a search for lower electronic and magnetic states, and are extrapolated from a smearing of 0.1 eV to none. PBEsol, RPBE and optB86b-vdW gave single points on the coarse mesh, with spin only where r²SCAN has moments and with those structures stretched to each one's own lattice, and take r²SCAN's correction for the mesh.", "search": "The potential found 34 forms and tried 166 paths between them. r²SCAN then made 29 relaxations, screened the saddles that could matter by single points, and made 18 climbing-image elastic bands, from bent starts. No saddle's vibrations were calculated. The search allows one vacancy, within 5.1 Å of the guest, and at most one host atom on a wrong site, so it leaves out clusters of vacancies. This is diffusion through the perfect lattice, while in a real film grain boundaries are often much faster.", "definitions": "The migration barrier is the highest saddle of the lowest path found on which the guest can travel without end, over the defect's lowest form. The pair has to travel as a whole, so the vacancy must also get round the guest, or leave it and come back. A binding energy is positive where the two attract. The activation energies are the highest saddle over the lone guest on its site, with and without the cost of making the vacancy, and hold at low temperature while few guests are paired. But where a vacancy costs less than the binding energy, most guests on these sites are paired in equilibrium, so the one with equilibrium vacancies counts from the pair, and equals the migration barrier. Clusters aren't allowed for. A guest that prefers another sort of site has to pay that difference too. A removed host atom goes to a reservoir at either of two limits. Each is where the host meets that pure element (body-centred cubic Mo; diamond) or, if that comes first, where the other element's vacancies cost nothing. Each method has its own limits, which are named as in r²SCAN. These are outer bounds, which ignore antisites, the host's other compounds and any that the guest would form. A relaxation volume is by how much the defect would swell the crystal at a fixed shape (which the bulk modulus also assumes), and directions are on the conventional cell's three axes.", "known_errors": "Against measurements, the main method's activation energies with equilibrium vacancies, taken at a pure element's chemical potential or midway between the two and not at these records' narrower limits, were 51% off on average (2.25 eV, and at worst 101% too high, for Mo in MoSi₂) for 10 cases in TiC, ZrC, NbC, NiAl, MoSi₂, TiSi₂, CoSi₂ and TiN, and 9 were too high. That misses our mark for the values. The other functionals erred alike. The cell's size and the search's limits explain a part. The rest, which wasn't tested, is probably that real samples are off stoichiometry, and diffuse by clusters of defects or along boundaries. So diffusion in a real film may be many decades faster. The barrier wasn't checked apart from the other terms. In tests, a final mesh 1.6 times as dense moved 9 barriers by 0.01 eV on average (0.4% of their size, and 0.03 eV at most), and 21 vacancies' formation energies by 0.03 eV on average (1.4% of their size, and 0.13 eV at most). Cells of twice the size moved 14 barriers by 0.09 eV on average (3.0% of their size, and 0.39 eV at most), and 12 vacancies' formation energies by 0.07 eV on average (2.3% of their size, and 0.29 eV at most). VASP in our DFT code's place moved 7 barriers by 0.01 eV on average (0.3% of their size, and 0.02 eV at most), and 4 vacancies' formation energies by 0.01 eV on average (0.3% of their size, and 0.02 eV at most). The search can miss a lower path or form. Of 53 routes that a test searched again, twice as hard and with other potentials, 4 ended with a saddle or a resting form over 0.1 eV lower, and 2 with one that much higher, by up to 23% of the barrier. Binding energies are less sure in proportion. The denser mesh moved 7 of them by 0.03 eV on average (9% of their size, and 0.06 eV at most), and the larger cells moved 10 by 0.04 eV (10%, and 0.14 eV at most).", "host": {"name": "hexagonal MoC", "structure": "WC type", "space_group": "P-6m2 (187)", "r²SCAN lattice constants, Å": [2.912, 2.912, 2.817], "r²SCAN bulk modulus, GPa": 365, "supercell": "128 sites, at least 11.27 Å from their images", "formation energy, eV per atom": {"r²SCAN": -0.21, "PBEsol": -0.23, "RPBE": -0.18, "optB86b-vdW": -0.23}, "r²SCAN mean Bader charges, e": {"Mo": 1.34, "C": -1.34}, "r²SCAN chemical potentials, in eV from the pure elements'": {"Mo-rich": {"Mo": 0.0, "C": -0.43}, "C-rich": {"Mo": -0.43, "C": 0.0}}}, "values": {"migration barrier, eV": {"r²SCAN": 3.44, "PBEsol": 3.78, "RPBE": 3.47, "optB86b-vdW": 3.58}, "vacancy's formation energy, eV": {"against pure Mo": {"r²SCAN": 5.99, "PBEsol": 6.28, "RPBE": 5.59, "optB86b-vdW": 6.09}, "Mo-rich": {"r²SCAN": 5.99, "PBEsol": 6.28, "RPBE": 5.59, "optB86b-vdW": 6.09}, "C-rich": {"r²SCAN": 5.56, "PBEsol": 5.83, "RPBE": 5.22, "optB86b-vdW": 5.64}}, "activation energy with equilibrium vacancies, eV": {"Mo-rich": {"r²SCAN": 8.2, "PBEsol": 8.71, "RPBE": 7.79, "optB86b-vdW": 8.44}, "C-rich": {"r²SCAN": 7.77, "PBEsol": 8.26, "RPBE": 7.43, "optB86b-vdW": 7.98}}, "binding energy of the lowest pair, eV": {"r²SCAN": 1.23, "PBEsol": 1.35, "RPBE": 1.27, "optB86b-vdW": 1.23}, "activation energy at a fixed concentration of vacancies, eV": {"r²SCAN": 2.21, "PBEsol": 2.43, "RPBE": 2.21, "optB86b-vdW": 2.35}, "r²SCAN binding energy of a pair 5.04 Å apart, partly with the quicker settings, eV": 0.09, "the path's highest hop that moves the guest": {"in which": "the guest moves 2.52 Å", "its top over the lowest pair, eV": {"r²SCAN": 1.1, "PBEsol": 1.29, "RPBE": 1.2, "optB86b-vdW": 1.22}}, "directions": "That barrier is for travel within the (0 0 1) plane or any equivalent. A vacancy that goes further than 5.1 Å from the guest wasn't tried, and might open more directions at that barrier.", "migration barrier in all three dimensions (an upper bound), eV": {"r²SCAN": 3.66, "PBEsol": 3.88, "RPBE": 3.52, "optB86b-vdW": 3.71}, "agreement": "r²SCAN, PBEsol, RPBE and optB86b-vdW put the migration barrier from 3.44 to 3.78 eV, a spread of 10% of r²SCAN's value."}, "rates": {"about": "Each is log₁₀ of a rate in s⁻¹, as ν exp(−E/kT) with that functional's energy. ν is 4.4 THz, the frequency in a sine-shaped well of the limiting hop's r²SCAN height, length and mass. That leaves out the entropy and the number of equivalent hops, which can add two or more decades, and an error of 0.1 eV is 0.75 decades at 400 °C.", "one pair's passages over the highest saddle": {"100 °C": {"r²SCAN": -33.9, "PBEsol": -38.4, "RPBE": -34.3, "optB86b-vdW": -35.7}, "400 °C": {"r²SCAN": -13.1, "PBEsol": -15.6, "RPBE": -13.4, "optB86b-vdW": -14.2}, "800 °C": {"r²SCAN": -3.5, "PBEsol": -5.1, "RPBE": -3.7, "optB86b-vdW": -4.2}}}, "the lowest form, in r²SCAN": {"form": "The guest is on a site of Mo, 0.4 Å from its centre. Empty site: Mo (2.4 Å from the guest).", "guest's nearest atoms' distances, Å": {"C": [2.31, 2.31, 2.31, 2.53, 2.53, 2.54], "Mo": [2.99, 2.99, 2.99, 3.0, 3.0, 3.0]}, "guest's Bader charge, e": 1.68, "guest's Bader volume, Å³": 12.4, "guest's moment, μB": 0.0, "relaxation volume, Å³": 6.7, "atoms around the guest (x y z from it, Å)": "C 1.79 -1.03 -1.03; C -1.79 -1.03 -1.03; C 0.00 2.07 -1.02; C 1.50 -0.86 1.85; C -1.50 -0.86 1.85; C 0.00 1.74 1.85; Mo 1.49 -2.56 0.41; Mo -1.49 -2.56 0.41; Mo 2.97 0.00 0.41; Mo -2.97 0.00 0.41; Mo 1.48 2.58 0.41; Mo -1.48 2.58 0.41; Mo 0.00 0.00 3.18"}, "the highest saddle, in r²SCAN": {"on a hop in which": "an atom of Mo moves 2.83 Å", "that atom's nearest atoms' distances, Å": {"C": [1.96, 1.96, 2.39, 2.4, 2.5, 2.5], "Mo": [2.45]}, "guest's nearest atoms' distances, Å": {"C": [2.28, 2.28, 2.35, 2.35, 2.42, 2.42], "Mo": [2.86, 2.86, 2.88, 2.88]}, "guest's Bader charge, e": 1.67, "guest's Bader volume, Å³": 11.4, "guest's moment, μB": 0.0, "relaxation volume, Å³": 9.0, "atoms around the guest (x y z from it, Å)": "C 1.52 -0.58 1.59; C 1.52 -0.58 -1.59; C -1.66 -0.71 1.50; C -1.66 -0.71 -1.50; C -0.06 1.90 1.49; C -0.06 1.90 -1.49; Mo -0.07 0.18 2.85; Mo -0.07 0.18 -2.85; Mo 2.87 0.19 0.00; Mo -1.64 -2.38 0.00; Mo -3.04 0.18 0.00; Mo 1.40 2.71 0.00; Mo -1.50 2.67 0.00; C -0.19 -3.10 1.48; C -0.19 -3.10 -1.48"}, "path": {"about": "Energies here are r²SCAN's with the quicker settings, over form A, which is the lowest with the final ones. These hops can be repeated without end, and each round advances the guest by 2.52 Å along [1 -1 0] on average.", "forms": {"A": {"energy, eV": 0.0, "form": "The guest is on a site of Mo, 0.4 Å from its centre. Empty site: Mo (2.4 Å from the guest)."}, "B": {"energy, eV": 0.18, "form": "The guest is on a site of Mo, 0.52 Å from its centre. Empty or shared sites: C (1.8 Å from the guest), C (1.9 Å from the guest), Mo (2.4 Å from the guest). An atom of C (2.7 Å from the guest) lies off the sites, 1.5 Å from an atom of C. An atom of C (3.1 Å from the guest) lies off the sites, 1.52 Å from an atom of C."}, "C": {"energy, eV": 1.39, "form": "The guest is on a site of Mo, 0.57 Å from its centre. Empty or shared sites: C (1.8 Å from the guest), C (1.8 Å from the guest), Mo (2.4 Å from the guest). An atom of C (2.7 Å from the guest) lies off the sites, 1.39 Å from an atom of C. An atom of C (2.7 Å from the guest) lies off the sites, 1.39 Å from an atom of C."}, "D": {"energy, eV": 0.84, "form": "The guest is on a site of Mo, 0.46 Å from its centre. Empty or shared sites: C (1.8 Å from the guest), Mo (2.5 Å from the guest). An atom of C (3.0 Å from the guest) lies off the sites, 1.45 Å from an atom of C."}, "E": {"energy, eV": 0.47, "form": "The guest is on a site of Mo, 0.2 Å from its centre. Empty site: Mo (2.7 Å from the guest)."}, "F": {"energy, eV": 1.14, "form": "The guest is on a site of Mo, 0.02 Å from its centre. Empty site: Mo (5.0 Å from the guest)."}, "G": {"energy, eV": 1.18, "form": "The guest is on a site of Mo, 0.02 Å from its centre. Empty site: Mo (5.0 Å from the guest)."}}, "hops": [{"from": "B", "to": "C", "in which": "an atom of C moves 0.91 Å", "top, eV": 1.4}, {"from": "C", "to": "D", "in which": "an atom of C moves 1.87 Å", "top, eV": 2.68}, {"from": "D", "to": "E", "in which": "an atom of C moves 1.51 Å", "top, eV": 1.47}, {"from": "E", "to": "F", "in which": "an atom of Mo moves 2.83 Å", "top, eV": 3.49}, {"from": "F", "to": "E", "in which": "an atom of Mo moves 2.83 Å", "top, eV": 3.49}, {"from": "E", "to": "G", "in which": "an atom of Mo moves 2.81 Å", "top, eV": 3.37}, {"from": "G", "to": "E", "in which": "an atom of Mo moves 2.81 Å", "top, eV": 3.37}, {"from": "E", "to": "E", "in which": "the guest moves 2.52 Å", "top, eV": 1.14}, {"from": "E", "to": "D", "in which": "an atom of C moves 1.51 Å", "top, eV": 1.47}, {"from": "D", "to": "C", "in which": "an atom of C moves 1.87 Å", "top, eV": 2.68}, {"from": "C", "to": "B", "in which": "an atom of C moves 0.91 Å", "top, eV": 1.4}]}, "run_times": ["r²SCAN relaxation of the perfect supercell, in our DFT code (128 atoms): 54 s on 16 vCPUs (AMD EPYC).", "r²SCAN single points at the full cutoff, on the fine mesh with a search for lower electronic states, and on the coarse mesh, in our DFT code, 2 runs (127 to 128 atoms): 450 to 935 s each on 16 vCPUs (AMD EPYC, Intel Xeon).", "single points in PBEsol, RPBE, optB86b-vdW, in our DFT code, 2 runs (127 to 128 atoms): 96 to 112 s each on 8 vCPUs (AMD EPYC).", "relaxations of a reference crystal or molecule in each functional, in our DFT code, 8 runs (1 to 8 atoms): 5 to 15 s each on 8 vCPUs (AMD EPYC).", "a search for forms and paths with the learned potential PET-OMat-S 1.0, which only proposes structures (127 atoms): 1,673 s on 8 vCPUs (Intel Xeon).", "a stretch of the search for the lowest path, which is many r²SCAN relaxations and elastic bands, in our DFT code (127 atoms): 429 s on one H100.", "r²SCAN single points at the full cutoff, on the fine mesh with a search for lower electronic states, and on the coarse mesh, in our DFT code, 6 runs (127 to 128 atoms): 34 to 49 s each on one H100.", "single points in PBEsol, RPBE, optB86b-vdW, in our DFT code, 2 runs (127 to 128 atoms): 11 to 31 s each on one H100.", "a search for single sites' forms with the learned potential PET-OMat-S 1.0, which only proposes structures, 2 runs (127 to 128 atoms): 55 to 419 s each on 4 vCPUs (AMD EPYC).", "r²SCAN relaxations of one site, in our DFT code, 2 runs (127 to 128 atoms): 87 to 503 s each on 8 vCPUs (AMD EPYC, AMD EPYC 9755)."]}